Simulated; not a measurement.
{"formula": "Al19CrO30", "space_group": "P1", "property": "Bader charges", "method": {"name": "r²SCAN+U (U = 1 eV on Cr), with Bader's analysis of the density", "program": "our DFT code", "known_error": "In our tests on over 100 crystals, our DFT code's and VASP's mean charges of an element differed by 0.01 e in the median, and by about 0.3 e at most, in perchlorates, where our DFT code's match a calculation with all the electrons."}, "notes": ["Sites are numbered by element in the order of the structure's list, and are given only where an element's atoms differ by 0.05 e or more.", "A Bader charge is not an oxidation state: in a salt it's usually smaller, and in an alloy it also counts how the atoms share the space.", "Our own script averages the atoms' charges, and gives any maximum of the density on a bond between two like atoms of a non-metal or metalloid to those atoms.", "The remaining notes are on the crystal's structure and ground state.", "In our tests on oxides, the gap in r²SCAN with a U missed measured ones by 0.5 eV on average, and was about as often too wide as too narrow.", "r²SCAN+U can choose the wrong magnetic order, or give one to a crystal that really has none."], "caution": "The crystal's structure or ground state is in some doubt; see the notes after the results.", "structure": {"cell": {"a": 4.771, "b": 5.141, "c": 19.774, "alpha": 85.64, "beta": 89.98, "gamma": 62.36}, "sites": [["Al", "1a", 0, 0, 0], ["Al", "1a", 0.0115, 0.9723, 0.857], ["Al", "1a", 0.0989, 0.7982, 0.2991], ["Al", "1a", 0.1137, 0.7684, 0.1588], ["Al", "1a", 0.1986, 0.598, 0.5979], ["Al", "1a", 0.2134, 0.5687, 0.4576], ["Al", "1a", 0.3126, 0.3681, 0.7563], ["Al", "1a", 0.3985, 0.1983, 0.1996], ["Al", "1a", 0.4147, 0.1693, 0.0596], ["Al", "1a", 0.4987, 0.9982, 0.4982], ["Al", "1a", 0.5133, 0.9687, 0.358], ["Al", "1a", 0.598, 0.8002, 0.7969], ["Al", "1a", 0.6133, 0.7686, 0.6566], ["Al", "1a", 0.6987, 0.5982, 0.0997], ["Al", "1a", 0.716, 0.5701, 0.9592], ["Al", "1a", 0.7986, 0.3982, 0.3987], ["Al", "1a", 0.8136, 0.3687, 0.2584], ["Al", "1a", 0.8985, 0.1979, 0.6976], ["Al", "1a", 0.9132, 0.1686, 0.5572], ["Cr", "1a", 0.2967, 0.4056, 0.8981], ["O", "1a", 0.0496, 0.2835, 0.478], ["O", "1a", 0.0724, 0.5447, 0.2403], ["O", "1a", 0.0786, 0.1446, 0.3398], ["O", "1a", 0.1331, 0.4225, 0.1184], ["O", "1a", 0.14, 0.022, 0.2178], ["O", "1a", 0.1581, 0.285, 0.9822], ["O", "1a", 0.2508, 0.8826, 0.0796], ["O", "1a", 0.2702, 0.1395, 0.8358], ["O", "1a", 0.2829, 0.7521, 0.9401], ["O", "1a", 0.3335, 0.0226, 0.715], ["O", "1a", 0.3384, 0.6253, 0.8142], ["O", "1a", 0.3621, 0.8833, 0.5774], ["O", "1a", 0.45, 0.483, 0.6772], ["O", "1a", 0.4723, 0.7446, 0.4394], ["O", "1a", 0.4785, 0.3444, 0.539], ["O", "1a", 0.5336, 0.6222, 0.3173], ["O", "1a", 0.5397, 0.2222, 0.4169], ["O", "1a", 0.5626, 0.4833, 0.1791], ["O", "1a", 0.6498, 0.0835, 0.2788], ["O", "1a", 0.6699, 0.3468, 0.0406], ["O", "1a", 0.6788, 0.945, 0.1405], ["O", "1a", 0.7408, 0.8243, 0.0179], ["O", "1a", 0.7509, 0.2208, 0.9178], ["O", "1a", 0.7611, 0.0844, 0.7772], ["O", "1a", 0.84, 0.6934, 0.8781], ["O", "1a", 0.8725, 0.9444, 0.6387], ["O", "1a", 0.878, 0.5453, 0.7384], ["O", "1a", 0.9334, 0.8222, 0.5165], ["O", "1a", 0.9393, 0.4225, 0.6161], ["O", "1a", 0.9622, 0.6835, 0.3784]], "relaxed_in": "r²SCAN+U (U = 1 eV on Cr)", "starting_structure": "a calculated one from the Materials Project"}, "values": {"mean_charges_e": {"Al": 2.59, "Cr": 1.86, "O": -1.7}, "charges_of_unlike_sites_e": {"O1": -1.73, "O2": -1.73, "O3": -1.73, "O4": -1.73, "O5": -1.73, "O6": -1.6, "O7": -1.73, "O8": -1.6, "O9": -1.61, "O10": -1.72, "O11": -1.61, "O12": -1.73, "O13": -1.73, "O14": -1.73, "O15": -1.73, "O16": -1.73, "O17": -1.73, "O18": -1.73, "O19": -1.73, "O20": -1.72, "O21": -1.73, "O22": -1.72, "O23": -1.6, "O24": -1.73, "O25": -1.62, "O26": -1.73, "O27": -1.73, "O28": -1.73, "O29": -1.73, "O30": -1.73}, "mean_basin_volumes_Å3": {"Al": 3.2, "Cr": 7.4, "O": 12.0}}, "ground_state": {"method": "r²SCAN+U", "program": "our DFT code", "energy_above_hull_meV_per_atom": 5, "magnetic_order": "ferromagnetic", "kind_of_order_is_decided_in_this_method": false}, "notes_on_the_results": {"notes": ["The remaining notes are on the crystal's structure and ground state.", "The magnetic order is undecided, since the lowest states are too close to rank with confidence.", "The gap depends on the order: in r²SCAN+U and on the same k-points, another state, with opposed spins and no net moment, has a gap that is 0.10 eV wider."]}, "run_times": {"this_property": ["Our DFT code, r²SCAN+U single point with Bader charges (50 atoms, 96 k-points, spin-polarised): 2.3 min on 16 vCPUs (AMD EPYC)."]}}